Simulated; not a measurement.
{"formula": "Sc5Ni2Sn", "space_group": "I4/mcm", "property": "plasma frequency and Fermi velocity", "method": {"name": "r²SCAN", "program": "The DFT code and BoltzTraP2 26.3.1", "known_error": "In our tests on 28 metals, its plasma frequencies missed the measured ones by 13% in the median and were mostly too high, most of all in the magnets Fe and FeSn, at 1.7 and 2.6 times the measured."}, "notes": ["BoltzTraP2 interpolated the bands from 452 irreducible k-points. The sums over the Fermi surface are at 300 K, without spin–orbit coupling. The plasma frequency is Drude's, unscreened. All electrons are taken to have one mean free path λ, which isn't calculated. Correlations that make electrons heavier are left out.", "These are the figures of the magnetic order that is given, and can change much with that order."], "caution": "The crystal's structure or ground state is in some doubt; see the notes after the results.", "values": {"plasma_frequency_eV": 2.05, "rms_fermi_velocity_1e5_m_per_s": 1.79, "resistivity_times_mean_free_path_1e-16_ohm_m2": 22.7, "lowest_plasma_frequency_eV": 1.86, "highest_plasma_frequency_eV": 2.38, "resistivity_times_mean_free_path_along_best_axis_1e-16_ohm_m2": 17.4, "resistivity_times_mean_free_path_along_worst_axis_1e-16_ohm_m2": 26.8, "spin_polarisation_of_current_percent": 6}, "structure": {"cell": {"a": 7.191, "c": 12.427}, "sites": [["Sc", "4c", 0, 0, 0], ["Sc", "16l", 0.159, 0.659, 0.1342], ["Ni", "8h", 0.3713, 0.8713, 0], ["Sn", "4a", 0, 0, 0.25]], "relaxed_in": "r²SCAN", "starting_structure": "a calculated one from the Alexandria database"}, "ground_state": {"method": "r²SCAN", "program": "dft", "energy_above_hull_meV_per_atom": 31, "magnetic_order": "ferromagnetic", "kind_of_order_is_decided_in_this_method": false}, "notes_on_the_results": {"notes": ["The plasma frequency is 1.86 eV in the ab plane and 2.38 along c, with a root mean square of 2.05.", "The resistivity times λ is 26.8 × 10⁻¹⁶ Ω m² in the ab plane and 17.4 along c, with a harmonic mean of 22.7.", "The mean plasma frequency is 1.49 eV for the majority spin and 1.40 eV for the minority spin, which add in squares. In these sums the two spins have 0.62 and 0.39 states per eV and atom, with root-mean-square velocities of 1.66 and 1.96 × 10⁵ m/s. With one relaxation time, the current's spin polarisation is 6%, in favour of the majority spin.", "The remaining notes are on the crystal's structure and ground state.", "The magnetic order is undecided, since the lowest states are too close to rank with confidence. DFT often gives a metal weak moments that the real one lacks, so this one's may not be real."]}, "run_times": {"this_property": ["r²SCAN single point with band energies, 7 runs (16 atoms, 288 k-points, spin-polarised): from 45 s (bands at 30 k-points) to 1.9 min (bands at 320 k-points) on 16 vCPUs (AMD EPYC), summing to 9.4 min.", "BoltzTraP2, band interpolation and Boltzmann transport, 4 runs (16 atoms): from 5 s (20 bands, 30 irreducible k-points) to 8 s (21 bands, 452 irreducible k-points) on 4 vCPUs (AMD EPYC), summing to 24 s.", "Together these used 2.5 vCPU-hours."]}}